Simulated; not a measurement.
{"formula": "Mg2Si", "space_group": "Pnma", "property": "surface energy and work function", "of": {"face": "(0 0 1)", "termination": "Mg, with Si at 0.34 Å beneath it as cut"}, "method": {"name": "r²SCAN on a slab", "program": "dft", "known_error": "In our r²SCAN tests, work functions were 0.2 eV too low on average and up to 0.7 (37 faces of 16 crystals), and five elements' mean surface energies within 21% of measurement; compounds' are untested."}, "notes": ["The surface stress is rough: in our test on one face of a metal, it went from 0.8 to 1.9 N/m with the mesh and the thickness.", "The cut breaks 20.4 Mg–Mg (3.25 to 3.26 Å) and 20.4 Mg–Si (2.64 to 3.08 Å) bonds per nm², for the two new faces together.", "The slab is bare and stoichiometric. A learned potential (PET-OMat) chose its cut and starting positions, from which r²SCAN relaxed it. A reconstruction may have been missed, and no other thickness was tried."], "structure": {"cell": {"a": 6.993, "b": 4.197, "c": 7.99}, "sites": [["Mg", "4c", 0.0318, 0.25, 0.166], ["Mg", "4c", 0.1402, 0.25, 0.5613], ["Si", "4c", 0.253, 0.25, 0.876]], "relaxed_in": "r²SCAN", "starting_structure": "a calculated one from the Open Quantum Materials Database", "slab": {"atoms": 24, "thickness_A": 16.0, "surface_cell": {"a": 4.2, "b": 6.99, "gamma": 90.0}}}, "values": {"surface_energy_J_per_m2": 0.81, "work_function_eV": 3.66, "tensile_surface_stress_averaged_over_directions_N_per_m": -0.1, "outer_atoms_move_out_from_slab_middle_A": {"Mg": -0.24}}, "ground_state": {"method": "r²SCAN", "program": "dft", "energy_above_hull_meV_per_atom": 89, "magnetic_order": "none"}, "notes_on_the_results": {"notes": ["The remaining notes are on the crystal's structure and ground state.", "The crystal lies 89 meV per atom above another structure of this formula, a measured one (COD 1537740) in space group Fm-3m."]}, "run_times": {"this_property": ["The learned potential PET-OMat, first guess at the structure, which DFT may not use (12 atoms): 9 s on 4 vCPUs (AMD EPYC).", "The learned potential PET-OMat, screening and relaxations of candidate slabs, 3 runs (at most 112 atoms): from 42 s (1 face) to 4.4 min (13 faces) on 16 vCPUs (AMD EPYC), summing to 6.0 min.", "r²SCAN relaxation in a fixed cell, 3 runs (24 atoms, cell with vacuum): from 15 s (45 k-points, 4 steps) to 30 s (54 k-points, 4 steps) on 16 vCPUs (AMD EPYC), summing to 62 s.", "r²SCAN single point, 6 runs: from 11 s (12 atoms, 910 k-points) to 29 s (24 atoms, 104 k-points, cell with vacuum) on 16 vCPUs, summing to 1.8 min.", "Together these used 2.4 vCPU-hours.", "These runs were for 3 cuts of its faces together."]}}